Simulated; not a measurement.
{"formula": "CuInO2", "space_group": "R-3m", "property": "the optical frequencies, with the atoms that move in each", "method": {"name": "lattice dynamics at Γ, starting from the crystal as relaxed in BLYP", "program": "our DFT code", "run_in": "BLYP", "as_run": ["Our DFT code calculated the vibrations at Γ by perturbation theory in BLYP, for the relaxed crystal."], "in_general": "The harmonic frequencies at the zone centre of the primitive cell are calculated in the ground state's own method and magnetic order, for a metal or an insulator. They leave out the longitudinal shift, anharmonicity and the rest of the zone, so they can't show that a crystal is stable. Against 15 or more crystals' measurements, r²SCAN's and HSE06's highest frequency was typically 2 or 3% off, more if soft. Our DFT code gives the force constants, or VASP the forces on displaced atoms, from which our own scripts take them. The scripts impose the crystal's symmetry and the acoustic sum rule, and find the modes."}, "notes": ["Our DFT code calculated the vibrations at Γ by perturbation theory in BLYP, for the relaxed crystal."], "values": {"lowest_optical_vibration_at_Γ_in_cm⁻¹": 121, "highest_vibration_at_Γ_without_the_longitudinal_shift_in_cm⁻¹": 604}, "structure": {"cell": {"a": 3.409, "c": 17.603}, "sites": [["Cu", "3a", 0, 0, 0], ["In", "3b", 0, 0, 0.5], ["O", "6c", 0, 0, 0.1058]], "relaxed_in": "BLYP", "starting_structure": "a measured one from the Crystallography Open Database"}, "notes_on_the_results": {"notes": ["Optical vibrations at Γ in cm⁻¹, each with the element that has the largest share of its kinetic energy: 121 (×2, 67% Cu), 250 (47% Cu), 311 (×2, 100% O), 336 (×2, 84% O), 559 (76% O), 604 (100% O). In a polar crystal these are the transverse frequencies.", "Each element's frequency in cm⁻¹, if one of its atoms moved in every primitive cell, all in step, with the other atoms held, as a root mean square over sites and directions: Cu 205, In 152 and O 407. That leaves out the forces between an atom and its own copies, the nearest 3.4 Å away, so an atom that moved alone could be far faster. The root mean square of all the frequencies at Γ, with the three acoustic ones as zero, is 315 cm⁻¹."]}, "run_times": {"this_calculation": ["Our DFT code, BLYP DFPT Γ-point phonons with their ground state (4 atoms, 784 k-points): 9 s on 16 vCPUs (AMD EPYC)."]}}